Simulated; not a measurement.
{"title": "GeCl₂(g) + Cl* → GeCl₃*, at a surface Si atom on Cl-covered Si(111)", "sort": "insertion in a surface bond", "process": "epitaxy on Si from the vapour, or its doping, pretreatment or contamination", "equation": "GeCl₂(g) + Cl* → GeCl₃*", "surface": "Cl-covered Si(111): unreconstructed. Each dangling bond bears Cl. The site is a surface Si atom. In the equation, * marks a group on the surface.", "molecules": ["dichlorogermylene"], "series": [{"series": "insertion in a surface bond, as the reaction changes (crystal: Si; face: (111); cover of the other sites: Cl; at a surface Si atom)", "what_changes": "the reaction", "here": "GeCl₂(g) + Cl* → GeCl₃*"}, {"series": "insertion in a surface bond, as the face changes (reaction: GeCl₂(g) + Cl* → GeCl₃*; crystal: Si; cover of the other sites: Cl; at a surface Si atom)", "what_changes": "the face", "here": "(111)"}, {"series": "insertion in a surface bond, as the crystal changes (reaction: GeCl₂(g) + Cl* → GeCl₃*; face: (111); cover of the other sites: Cl)", "what_changes": "the crystal", "here": "Si, at a surface Si atom"}], "method": {"slab": "The slab has 8 atomic layers, and was built at the bulk's r²SCAN+rVV10 lattice constants. Its lowest two layers are held, as is the underside's ending of H. The top's reconstruction and cover were chosen, and weren't tested against others. For this record DFT relaxed all but the 27 held atoms of the slab's 90 (Si₇₂H₉Cl₉), in a periodic cell of 11.53 by 11.53 Å at 120° (1.15 nm²) that is 30 Å high. Any DFT that went into making the slab beforehand, as for its lattice constants, was done in our DFT code, another plane-wave PAW code.", "dft": "Plane-wave PAW DFT in VASP 6.6.1, with a cutoff of 500 eV, a 2×2 mesh of k-points shifted from Γ by 0.5 and 0.5 of a step, Gaussian smearing of 0.02 eV and a dipole correction. Each gas is one molecule in a box, at the same cutoff. The PAW datasets are VASP's Cl_h, Ge_d, H_GW and Si, whose projectors are applied in real space on slabs. Structures were converged on r²SCAN+rVV10's own forces, to 0.03 eV/Å unless a doubt says otherwise, by our optimiser, in which a learned potential only chooses the next point. Each energy is then a single point from a fresh start, with its total moment held at a whole number. Where a closed shell on a slab had orbitals that polarise easily, or a narrow gap, a start with opposed moments was tried too, and a triplet if that won, if the gap was narrow or, in r²SCAN+rVV10, if one atom had filled and empty levels close together. A molecule with a small gap was tried at other total moments. Other methods began from r²SCAN+rVV10's moments, and on a slab kept an open shell's total. The lowest state is given, and that search can miss a lower one. The values in HSE06-D3(BJ), rev-vdW-DF2 and RPBE are such single points on r²SCAN+rVV10's structures, and not those methods' own minima or saddles. RPBE has no dispersion term, so can put a state that dispersion binds, as it does a large adsorbed molecule, far too high. Short launches in RPBE start each run, seed its spins, and print the charges of r²SCAN+rVV10's orbitals, which they then hold still. Their energies and forces, of which VASP can warn, aren't used.", "search": "Paths were searched with the potential PET-MAD (PET-MAD-S 1.6, learned from r²SCAN without spin), with D3(BJ) added. From 1 choice of reacting atoms it relaxed 105 poses with the bonds half made, tried to climb from 11 of them to saddles, and drove the bonds from 10 other starts, and found 21 paths, repeats included. 2 of the lowest paths were then tried in DFT. The record gives one that runs downhill from the gas if there is one, and otherwise the lowest, preferring those without side reactions. Each saddle has a negative curvature in DFT, and was followed down on both sides. A lower path, or another reaction altogether, may exist. Any barrier between the gas and the path's start wasn't searched for in DFT.", "clusters": "A value “on a cluster” is the slab's in HSE06-D3(BJ), plus the named method's less HSE06-D3(BJ)'s on H9Cl3GeSi4, which is cut from each structure around the reacting atoms, with H on its 9 cut bonds. A gas is its own cluster. Those runs are PySCF's, all-electron and scalar-relativistic (X2C), with density fitting and no counterpoise correction. The functionals are in x2c-TZVPPall with added diffuse functions, and the VV10 and rVV10 terms are evaluated on densities that were converged without them. CCSD(T) is on restricted Hartree–Fock orbitals in x2c-TZVPPall, with a frozen core, and without the empty natural orbitals that MP2 and HSE06 hardly fill. MP2 adds those orbitals and the step to x2c-QZVPPall with diffuse functions, without extrapolating. Whatever the cluster leaves out, such as most of a molecule's binding by dispersion, stays the hybrid's. As a test of the cut, the change from r²SCAN+rVV10 to HSE06-D3(BJ) in the barrier differs by 0.01 eV between cluster and slab, or 1% of that value. In six other cases, ωB97M-V's values on a cluster lay a mean 0.07 eV (6%) from its values on the whole slab in our DFT code, mostly binding more, and 0.19 eV (25%) for one adsorption.", "zero_point_terms": "They are harmonic, from the vibrations of 8 atoms at and around the reacting bonds, with all the others held. Each is for r²SCAN+rVV10's own states, and needn't suit a method whose value is between others. DFT's are from central differences of 0.03 Å, which soften the turning of an X–H, so that a free H₂'s or HF's reads up to about 200i cm⁻¹. "}, "known_errors": ["This sort of step hasn't been checked against measurements. Where 17 of our saddles' energies from the gas were set against experiments, mostly for small molecules on silicon and metals, r²SCAN+rVV10 was off by 0.38 eV on average (70% of their mean size), and too low in 16. On the same structures the error was 0.30 eV (55%) in rev-vdW-DF2, 0.28 eV (51%) in RPBE. These checks, and any counts of repeated searches, are from calculations in our DFT code, another code. On our DFT code's structures for 81 cases, VASP's barriers and energies differed from that code's by a mean 0.016 eV in r²SCAN+rVV10 (1.4% of their mean size), by 0.009 eV or less in HSE06-D3(BJ) and RPBE (under 1%), and by 0.031 eV in rev-vdW-DF2 (3%). In the 38 quickest of 64 cases that were repeated whole, r²SCAN+rVV10's values differed by a median 0.013 eV (1%). But three of those searches ended with another path or site, and had values up to fourfold, or 1.5 eV, apart.", "In 94 random steps of this kind, a second search with two to four times the tries found a path more than 0.1 eV lower, or one with no barrier, in 6, where barriers averaged 1.0 eV. Six slower ones hadn't ended, and neither search can find a mechanism that wasn't among its routes.", "In our DFT code, a finer k-mesh moved barriers and reaction energies by under 0.01 eV on average (under 1%), and by 0.17 eV at most.", "Energies are electronic ones, extrapolated to no smearing, with no zero-point, thermal or entropy terms and no spin–orbit coupling. They hold for this slab and coverage, and the slab's size wasn't varied for this case."], "reacting_bonds": {"site_and_mechanism": "the Ge atom enters the Si–Cl bond", "bonds_to_form": ["Ge91–Si5", "Ge91–Cl89"], "bonds_to_break": ["Si5–Cl89"]}, "outcome": "One saddle was found on the path.", "values": [{"quantity": "barrier", "definition": "The energy of the saddle less that of the path's start.", "eV": {"r²SCAN+rVV10": 1.45, "CCSD(T) on a cluster": 1.69, "HSE06-D3(BJ)": 1.5, "rev-vdW-DF2": 1.44, "RPBE": 2.12, "ωB97M-V on a cluster": 1.71}, "agreement": "The slab's 3 methods with dispersion span 0.06 eV, or 4% of r²SCAN+rVV10's value.", "zero_point_term_to_add_eV": {"r²SCAN+rVV10": 0.01}}, {"quantity": "saddle's energy from the gas", "definition": "The energy of the saddle less that of the reactants apart. It's negative where the saddle lies below the gas's level.", "eV": {"r²SCAN+rVV10": 1.13, "CCSD(T) on a cluster": 1.33, "HSE06-D3(BJ)": 1.11, "rev-vdW-DF2": 1.14, "RPBE": 2.26, "ωB97M-V on a cluster": 1.34}, "agreement": "The slab's 3 methods with dispersion agree on the sign, and span 0.03 eV, or 3% of r²SCAN+rVV10's value. RPBE, without dispersion, has the same sign as r²SCAN+rVV10.", "zero_point_term_to_add_eV": {"r²SCAN+rVV10": 0.01}}, {"quantity": "reverse barrier", "definition": "The energy of the saddle less that of the path's end.", "eV": {"r²SCAN+rVV10": 0.73, "CCSD(T) on a cluster": 0.89, "HSE06-D3(BJ)": 0.81, "rev-vdW-DF2": 0.56, "RPBE": 0.8, "ωB97M-V on a cluster": 0.76}, "agreement": "The slab's 3 methods with dispersion span 0.25 eV, or 34% of r²SCAN+rVV10's value.", "zero_point_term_to_add_eV": {"r²SCAN+rVV10": -0.02}}, {"quantity": "largest rise", "definition": "Each method's own largest rise from one state to a later one, between the reactants and the products, among the states that it calculated. In r²SCAN+rVV10 it's from the path's start to the saddle.", "eV": {"r²SCAN+rVV10": 1.45, "CCSD(T) on a cluster": 1.69, "HSE06-D3(BJ)": 1.5, "rev-vdW-DF2": 1.44, "RPBE": 2.26, "ωB97M-V on a cluster": 1.71}, "agreement": "The slab's 3 methods with dispersion span 0.06 eV, or 4% of r²SCAN+rVV10's value.", "zero_point_term_to_add_eV": {"r²SCAN+rVV10": 0.01}}, {"quantity": "adsorption energy", "definition": "The energy of the path's start less that of the reactants apart. It's negative where the gas binds, before it reacts. Only places near the reacting sites were searched.", "eV": {"r²SCAN+rVV10": -0.32, "CCSD(T) on a cluster": -0.36, "HSE06-D3(BJ)": -0.39, "rev-vdW-DF2": -0.3, "RPBE": 0.14, "ωB97M-V on a cluster": -0.37}, "agreement": "The slab's 3 methods with dispersion agree on the sign, and span 0.09 eV, or 28% of r²SCAN+rVV10's value. RPBE, without dispersion, has the opposite sign to r²SCAN+rVV10.", "zero_point_term_to_add_eV": {"r²SCAN+rVV10": 0.01}}, {"quantity": "reaction energy", "definition": "The energy of the path's end less that of the reactants apart. It's negative where the step releases energy. The product is the minimum in which this path ends, and may not be the lowest.", "eV": {"r²SCAN+rVV10": 0.39, "CCSD(T) on a cluster": 0.44, "HSE06-D3(BJ)": 0.3, "rev-vdW-DF2": 0.58, "RPBE": 1.45, "ωB97M-V on a cluster": 0.58}, "agreement": "The slab's 3 methods with dispersion agree on the sign, and span 0.28 eV, or 72% of r²SCAN+rVV10's value. RPBE, without dispersion, has the same sign as r²SCAN+rVV10.", "zero_point_term_to_add_eV": {"r²SCAN+rVV10": 0.04}}], "rate_constants": {"about": "log₁₀ of rates in s⁻¹ over one saddle at one site, by harmonic transition-state theory. Each takes its method's energies, and r²SCAN+rVV10's quantum vibrations of the atoms that the zero-point terms cover, with those under 50 cm⁻¹ raised to that. The spread is that of the methods with dispersion. It isn't the whole error, since tunnelling, other paths, anharmonic motion and the other atoms' entropy are left out. None is given where a barrier is too low for the theory, or from a molecule that the method binds by under 3kT. They haven't been checked against measurements, and aren't rates of growth or etching.", "tables": [{"of": "From the gas over the saddle. It's for a free site and an ideal gas at 1 Torr, and holds while adsorbed molecules mostly desorb again. None is given where they would mostly fill the site.", "rates": [{"celsius": 400, "log10_per_second": {"r²SCAN+rVV10": -8.5, "CCSD(T) on a cluster": -10.0, "HSE06-D3(BJ)": -8.3, "rev-vdW-DF2": -8.5, "RPBE": -16.9, "ωB97M-V on a cluster": -10.1}, "spread_in_decades": 1.8}, {"celsius": 600, "log10_per_second": {"r²SCAN+rVV10": -6.3, "CCSD(T) on a cluster": -7.5, "HSE06-D3(BJ)": -6.2, "rev-vdW-DF2": -6.4, "RPBE": -12.8, "ωB97M-V on a cluster": -7.6}, "spread_in_decades": 1.4}, {"celsius": 800, "log10_per_second": {"r²SCAN+rVV10": -4.9, "CCSD(T) on a cluster": -5.9, "HSE06-D3(BJ)": -4.8, "rev-vdW-DF2": -5.0, "RPBE": -10.2, "ωB97M-V on a cluster": -5.9}, "spread_in_decades": 1.1}, {"celsius": 1000, "log10_per_second": {"r²SCAN+rVV10": -3.9, "CCSD(T) on a cluster": -4.8, "HSE06-D3(BJ)": -3.9, "rev-vdW-DF2": -4.0, "RPBE": -8.4, "ωB97M-V on a cluster": -4.8}, "spread_in_decades": 0.9}]}, {"of": "From the path's start over the saddle. The molecule can desorb instead, so this doesn't rank gases by how readily they react.", "rates": [{"celsius": 400, "log10_per_second": {"r²SCAN+rVV10": 0.3, "CCSD(T) on a cluster": -1.5, "HSE06-D3(BJ)": -0.1, "rev-vdW-DF2": 0.4, "RPBE": null, "ωB97M-V on a cluster": -1.7}, "spread_in_decades": 2.1}, {"celsius": 600, "log10_per_second": {"r²SCAN+rVV10": 2.8, "CCSD(T) on a cluster": 1.4, "HSE06-D3(BJ)": 2.5, "rev-vdW-DF2": 2.8, "RPBE": null, "ωB97M-V on a cluster": 1.3}, "spread_in_decades": 1.5}, {"celsius": 800, "log10_per_second": {"r²SCAN+rVV10": 4.3, "CCSD(T) on a cluster": 3.2, "HSE06-D3(BJ)": 4.1, "rev-vdW-DF2": 4.4, "RPBE": null, "ωB97M-V on a cluster": 3.1}, "spread_in_decades": 1.3}, {"celsius": 1000, "log10_per_second": {"r²SCAN+rVV10": null, "CCSD(T) on a cluster": 4.5, "HSE06-D3(BJ)": 5.2, "rev-vdW-DF2": null, "RPBE": null, "ωB97M-V on a cluster": 4.4}}]}, {"of": "Backwards from the path's end over the saddle.", "rates": [{"celsius": 400, "log10_per_second": {"r²SCAN+rVV10": 7.5, "CCSD(T) on a cluster": 6.3, "HSE06-D3(BJ)": 6.9, "rev-vdW-DF2": 8.8, "RPBE": 7.0, "ωB97M-V on a cluster": 7.3}, "spread_in_decades": 2.5}, {"celsius": 600, "log10_per_second": {"r²SCAN+rVV10": 8.8, "CCSD(T) on a cluster": 7.9, "HSE06-D3(BJ)": 8.3, "rev-vdW-DF2": 9.7, "RPBE": 8.4, "ωB97M-V on a cluster": 8.6}, "spread_in_decades": 1.8}, {"celsius": 800, "log10_per_second": {"r²SCAN+rVV10": 9.5, "CCSD(T) on a cluster": 8.8, "HSE06-D3(BJ)": 9.2, "rev-vdW-DF2": 10.3, "RPBE": 9.2, "ωB97M-V on a cluster": 9.4}, "spread_in_decades": 1.5}, {"celsius": 1000, "log10_per_second": {"r²SCAN+rVV10": 10.1, "CCSD(T) on a cluster": 9.5, "HSE06-D3(BJ)": 9.8, "rev-vdW-DF2": 10.8, "RPBE": 9.8, "ωB97M-V on a cluster": 10.0}, "spread_in_decades": 1.3}]}]}, "notes": ["HSE06-D3(BJ)'s exact exchange is on VASP's coarser grid (PRECFOCK = Fast). "], "states": {"about": "All of these are r²SCAN+rVV10's, unless a key names another method. An atom's number is its place in the cell, and a bonded neighbour is any atom within about 1.3 times the sum of the covalent radii, which at a saddle can be a mere contact. Energies count from the surface before the step, with any arriving gas far away. An imaginary wavenumber is from DFT's curvature along a direction that the optimiser's model gave, so its size is roughly a lower limit. A slab's gap and edges are those of the whole thin slab at its k-points, surface states and underside included, so they aren't the material's own. Those points omit Γ, so they can overstate even the slab's gap, and serve only to compare states. Where a molecule has no bound empty level, its LUMO is a state of its box. The dipole is the whole cell's, and is positive where its positive end is on top. Bader's charges are left out where their basins were doubtful, and on a slab with covalent bonds between like atoms, where their signs can mislead. Hirshfeld's are on another scale, and are usually several times smaller. ", "in_order": [{"state": "the surface before the step", "is": "a minimum", "lengths_Å": {"Si5–Cl89": 2.06}, "bonded_neighbours_Å": {"Si5": "Cl89 2.06, Si18 2.35, Si14 2.35, Si17 2.35", "Cl89": "Si5 2.06"}, "hirshfeld_charges_e": {"Si5": 0.1, "Cl89": -0.08}, "gap_eV": {"r²SCAN+rVV10": 1.19, "HSE06-D3(BJ)": 1.62}, "band_edges_from_the_vacuum_eV": {"r²SCAN+rVV10": {"highest_filled": -6.01, "lowest_empty": -4.82}, "HSE06-D3(BJ)": {"highest_filled": -6.28, "lowest_empty": -4.66}}, "dipole_e_Å": -0.69}, {"state": "the arriving gas", "is": "a molecule of GeCl₂", "bonded_neighbours_Å": {"Ge91": "Cl92 2.18, Cl93 2.18"}, "hirshfeld_charges_e": {"Ge91": 0.36}, "homo_lumo_gap_eV": {"r²SCAN+rVV10": 3.6, "HSE06-D3(BJ)": 4.35}}, {"state": "the path's start", "is": "a minimum", "energy_eV": -0.32, "lengths_Å": {"Ge91–Si5": 5.48, "Ge91–Cl89": 3.75, "Si5–Cl89": 2.06}, "bonded_neighbours_Å": {"Si5": "Cl89 2.06, Si18 2.35, Si14 2.35, Si17 2.35", "Cl89": "Si5 2.06", "Ge91": "Cl92 2.19, Cl93 2.19"}, "hirshfeld_charges_e": {"Si5": 0.09, "Cl89": -0.07, "Ge91": 0.32}, "gap_eV": {"r²SCAN+rVV10": 1.19, "HSE06-D3(BJ)": 1.62}, "dipole_e_Å": -0.82}, {"state": "the saddle", "is": "a saddle", "energy_eV": 1.13, "lengths_Å": {"Ge91–Si5": 2.72, "Ge91–Cl89": 2.36, "Si5–Cl89": 2.48}, "angles_deg": {"Cl89–Si5–Ge91": 54, "Si5–Cl89–Ge91": 68}, "bonded_neighbours_Å": {"Si5": "Si18 2.37, Si17 2.38, Si14 2.38, Cl89 2.48", "Cl89": "Ge91 2.36, Si5 2.48", "Ge91": "Cl92 2.17, Cl93 2.17, Cl89 2.36"}, "hirshfeld_charges_e": {"Si5": 0.08, "Cl89": -0.06, "Ge91": 0.25}, "gap_eV": {"r²SCAN+rVV10": 1.17, "HSE06-D3(BJ)": 1.59}, "dipole_e_Å": -0.93}, {"state": "the path's end", "is": "a minimum", "energy_eV": 0.39, "lengths_Å": {"Ge91–Si5": 2.61, "Ge91–Cl89": 2.15, "Si5–Cl89": 4.09}, "bonded_neighbours_Å": {"Si5": "Si18 2.39, Si17 2.39, Si14 2.39, Ge91 2.61", "Cl89": "Ge91 2.15", "Ge91": "Cl93 2.14, Cl92 2.14, Cl89 2.15, Si5 2.61"}, "hirshfeld_charges_e": {"Si5": 0.04, "Cl89": -0.13, "Ge91": 0.3}, "gap_eV": {"r²SCAN+rVV10": 1.2, "HSE06-D3(BJ)": 1.62}, "dipole_e_Å": -0.93}]}, "structures": {"about": "Positions in Å of the reacting groups and the atoms that hold them, with the vacuum along +z. The slab is periodic in its plane, so two bonded atoms may be printed a cell apart. The minima and saddles are r²SCAN+rVV10's.", "the path's start": "Si5 1.93 5.55 17.66; Si14 1.93 3.33 16.89; Si17 0.00 6.65 16.89; Si18 3.85 6.65 16.89; Cl89 1.92 5.55 19.72; Ge91 1.88 3.08 22.55; Cl92 0.23 4.50 22.82; Cl93 3.58 4.44 22.83", "the saddle": "Si5 1.92 5.53 17.87; Si14 1.92 3.35 16.91; Si17 0.02 6.65 16.99; Si18 3.83 6.65 16.99; Cl89 1.92 6.98 19.88; Ge91 1.93 4.69 20.45; Cl92 0.30 4.67 21.88; Cl93 3.56 4.69 21.90", "the path's end": "Si5 1.93 5.55 17.98; Si14 1.93 3.37 16.99; Si17 0.03 6.64 16.99; Si18 3.81 6.64 16.99; Cl89 1.98 7.46 21.59; Ge91 1.93 5.57 20.59; Cl92 0.26 4.66 21.58; Cl93 3.55 4.57 21.58"}, "run_times": ["relaxations with the learned potential PET-MAD and D3(BJ) (90 atoms): 24 s on 8 vCPUs (AMD EPYC).", "search for the step's paths with the learned potential PET-MAD and D3(BJ) (93 atoms): 638 s on 16 vCPUs (AMD EPYC).", "single points of a molecule or a capped cluster in HSE06-D3(BJ), ωB97M-V, r²SCAN+rVV10, in a triple-zeta basis, in PySCF, 5 runs (3 to 17 atoms): 28 to 187 s each on 8 vCPUs (AMD EPYC).", "CCSD(T) of a molecule or a capped cluster in a triple-zeta basis, with MP2 in a quadruple-zeta one, in PySCF, 2 runs (3 to 14 atoms): 25 to 102 s each on 8 vCPUs (AMD EPYC).", "CCSD(T) of a molecule or a capped cluster in a triple-zeta basis, with MP2 in a quadruple-zeta one, in PySCF, 3 runs (17 atoms): 896 to 1,002 s each on 16 vCPUs (AMD EPYC)."]}